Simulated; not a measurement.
{"formula": "HoSeF", "space_group": "Pnma", "property": "dielectric response", "method": {"name": "r²SCAN perturbation theory, at 0 K", "program": "our DFT code", "known_error": "In our tests against measurements, in r²SCAN, electronic permittivities of main-group and closed-shell compounds were typically 4% too high (65 crystals), and static ones under 20 were 4% off (85, mostly measured at room temperature), but no tested crystal had 4f in the core without being an oxide."}, "notes": ["The indices and the reflectance, at normal incidence, hold well below the gap and above the vibrations, and the polarisability is by Clausius and Mossotti's relation. A single permittivity is a mean over directions, and the single index and the reflectance follow from the mean electronic permittivity. The principal indices are listed lowest first, and the birefringence is their spread.", "Tensors have x along a and y in the plane of a and b, and a Born tensor is that of the atom at its site's listed position, with a row for each direction of the field.", "The listed frequencies are harmonic, at Γ and transverse, with each degenerate set given once. Stability away from Γ wasn't calculated.", "The remaining notes are on the crystal's structure and ground state.", "Ho is calculated as trivalent, with its 4f electrons held in the core, so their moment and levels are left out. Its PAW file is pslibrary's, regenerated with an added f projector that was set by agreement with VASP.", "The gap in r²SCAN is usually too narrow, but the 4f levels that are left out, above all Pr's and Tb's, can really lie inside a wide gap, and make the real one narrower still."], "caution": "The crystal's structure or ground state is in some doubt; see the notes after the results.", "values": {"static_permittivity": 12.5, "electronic_permittivity": 4.75, "ionic_permittivity": 7.73, "refractive_index": 2.18, "principal_refractive_indices": [2.104, 2.115, 2.315], "birefringence": 0.211, "reflectance_below_the_gap": 0.138, "electronic_polarisability_Å3_per_formula_unit": 8.36, "static_permittivity_tensor": [[13.4, 0, 0], [0, 11.5, 0], [0, 0, 12.6]], "electronic_permittivity_tensor": [[5.36, 0, 0], [0, 4.42, 0], [0, 0, 4.47]], "born_charges_e": [{"site": "Ho", "mean": 3.94, "tensor": [[4.12, 0, -0.6], [0, 3.76, 0], [-0.25, 0, 3.95]]}, {"site": "Se", "mean": -2.23, "tensor": [[-2.87, 0, 0.15], [0, -1.86, 0], [0.4, 0, -1.96]]}, {"site": "F", "mean": -1.71, "tensor": [[-1.25, 0, 0.48], [0, -1.89, 0], [0.53, 0, -1.99]]}], "infrared_active_frequencies_cm-1": [62, 110, 110, 144, 150, 164, 174, 184, 217, 305, 326, 339], "permittivity_that_each_adds": [0.01, 1.68, 0.24, 1.55, 1.12, 0.44, 1.36, 0.09, 0.06, 0.68, 0.09, 0.4], "other_optical_frequencies_cm-1": [36, 67, 82, 85, 85, 98, 111, 118, 122, 122, 125, 151, 155, 168, 192, 214, 305, 369, 370, 474, 474], "highest_polar_longitudinal_frequency_cm-1": 396}, "structure": {"cell": {"a": 9.878, "b": 4.067, "c": 6.273}, "sites": [["Ho", "4c", 0.0781, 0.25, 0.2326], ["Se", "4c", 0.3339, 0.25, 0.0343], ["F", "4c", 0.4673, 0.25, 0.5913]], "relaxed_in": "r²SCAN", "starting_structure": "a calculated one from the Materials Project"}, "ground_state": {"method": "r²SCAN", "program": "our DFT code", "energy_above_hull_meV_per_atom": 0, "magnetic_order_without_4f_moments": "none"}, "notes_on_the_results": {"notes": ["Of the 7.73 that the ions add to the mean permittivity, 1.68 comes from the vibration at 110 cm⁻¹ (kinetic energy 70% Se and 29% Ho), 1.55 from that at 144 cm⁻¹ (55% Se and 37% Ho) and 1.36 from that at 174 cm⁻¹ (72% Se and 25% Ho). The polar vibrations' mean frequency, weighted by what each adds and taken over inverse squares, is 146 cm⁻¹.", "The lowest optical vibration's kinetic energy is 74% Ho and 19% Se, and the highest one's 99% F.", "The structure's symmetry forbids piezoelectricity.", "The remaining notes are on the crystal's structure and ground state.", "Learned potentials relaxed some other structures of this formula and put them higher, and DFT didn't calculate them, so one may still be lower."]}, "run_times": {"this_property": ["Our DFT code, r²SCAN DFPT Γ-point phonons, permittivity and Born charges with their ground state (12 atoms, 36 k-points, 384-point k-mesh for the field's response in a reduced basis): 4.5 min on 16 vCPUs (Intel Xeon)."]}}